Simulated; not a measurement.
{"formula": "Ti2NiIr2AgAl2", "space_group": "P-4m2", "property": "orbital make-up of the electronic states", "method": {"name": "r²SCAN, with Löwdin's projections of the states", "program": "our DFT code", "known_error": "In our tests on 61 crystals, our DFT code and VASP agreed within 0.05 eV on a centre and 1 point on a share nine times in ten, but another choice of orbitals often changes a share by 10 to 60% of itself, and typically moves a centre by 0.1 eV, or by 0.3 for an early metal's d and 0.7 for a metal's p."}, "notes": ["Our DFT code projects the states on free atoms' orbitals, made orthogonal by Löwdin's method, and our own script averages over energy, so counts and shares are approximate.", "A shell's centre is the mean energy of the middle 80% of its filled states, over all its element's atoms, and its marks are the means around their 10% and 90% points. Its count includes its share of the bonds, so a formally empty shell has one too.", "Energies are from the Fermi level, and states are counted down to −12 eV, or −17 for Ti 3d and Al 3p. A shell may have gaps between its marks, so its centre is a mean and needn't be a level. Weight in a distant band can pull a mark far out, and the centre too.", "Densities of states are of both spins, and are converged to about 5%, except beside narrow peaks and in dips. Those at the Fermi level are averaged over about 0.1 eV, so beside a steep edge they take in its tail.", "The rest of the states lies in shells that aren't named, such as most elements' outer s, or in no orbital, as between the atoms. Most metals' empty p shells aren't projected on, so their neighbours' counts and shares take in part of that weight.", "These states are calculated without spin–orbit coupling, which would split Ir 5d.", "The remaining notes are on the crystal's structure and ground state.", "r²SCAN can give a metal moments that are too large, or that the real one lacks, and can choose the wrong order."], "structure": {"cell": {"a": 4.309, "c": 6.198}, "sites": [["Ti", "2g", 0, 0.5, 0.2399], ["Ni", "1a", 0, 0, 0], ["Ir", "1b", 0.5, 0.5, 0], ["Ir", "1d", 0, 0, 0.5], ["Ag", "1c", 0.5, 0.5, 0.5], ["Al", "2g", 0, 0.5, 0.757]], "relaxed_in": "r²SCAN", "starting_structure": "a calculated one from the Open Quantum Materials Database"}, "values": {"filled_shells": {"Ti 3d": {"electrons_per_atom": 2.9, "centre_eV": -2.7, "lower_mark_eV": -5.8, "upper_mark_eV": -0.4}, "Ni 3d": {"electrons_per_atom": 8.8, "centre_eV": -2.77, "lower_mark_eV": -4.3, "upper_mark_eV": -1.4}, "Ir 5d": {"electrons_per_atom": 8.1, "centre_eV": -3.52, "lower_mark_eV": -5.5, "upper_mark_eV": -1.9}, "Ag 4d": {"electrons_per_atom": 9.7, "centre_eV": -6.08, "lower_mark_eV": -7.0, "upper_mark_eV": -3.9}, "Al 3p": {"electrons_per_atom": 2.6, "centre_eV": -4.04, "lower_mark_eV": -7.0, "upper_mark_eV": -0.9}}, "states_at_the_fermi_level_per_eV_per_atom": 0.52, "mean_states_per_eV_per_atom_in_ranges_from_the_fermi_level": {"−1.5 to 0 eV": 0.44, "−0.3 to 0 eV": 0.4, "0 to 0.3 eV": 0.93, "0 to 1.5 eV": 0.77}, "shares_at_the_fermi_level_percent": {"Ti 3d": 44, "Ir 5d": 17, "Al 3p": 14, "Ni 3d": 12, "Ag 4d": 5, "the rest": 8}, "states_at_the_fermi_level_per_eV_per_atom_of_its_element": {"Ti 3d": 0.91, "Ni 3d": 0.5, "Ir 5d": 0.36, "Ag 4d": 0.19, "Al 3p": 0.3}}, "ground_state": {"method": "r²SCAN", "program": "our DFT code", "energy_above_hull_meV_per_atom": 104, "magnetic_order": "antiferromagnetic"}, "notes_on_the_results": {"notes": ["Within 1.5 eV of the Fermi level the density of states, per eV and atom and averaged over about 0.1 eV, is highest (1.76) at the upper end of that range. Within 1.5 eV of the Fermi level it is lowest (0.10) at +0.55 eV."]}, "run_times": {"this_property": ["Our DFT code, r²SCAN single point with density of states (16 atoms, 200 k-points, 1,500-point k-mesh for the density of states, spin-polarised): 3.2 min on 16 vCPUs (AMD EPYC)."]}}